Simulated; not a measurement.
{"formula": "BaSrIn2Sn2", "space_group": "P6_3/mmc", "property": "optical response and colour of a metal", "method": {"name": "r²SCAN", "program": "dft", "known_error": "In our tests on 21 metals, its reflectance near 633 nm missed the measured one by 4 percentage points in the median, but by 19 to 28 in copper, TiN and AuAl₂, and in an earlier test by 38 in VN."}, "notes": ["The spectrum is that of independent particles, without local fields or spin–orbit coupling. The free electrons' damping isn't calculated, but taken as 0.1 eV. The transitions between bands are smeared by 0.1 eV, and their lifetimes, which would smooth peaks and dips, are left out.", "A reflectance is a flat surface's at normal incidence, and the colour is that of its mirror reflection in daylight. They and ε are means over polarisations. The film is free-standing and has that mean ε, and the sunlight is AM1.5G. The sphere is far smaller than the wavelength, and a value for a range is a mean over photon energy."], "caution": "Some of these results are doubtful; see the notes after them.", "values": {"unscreened_plasma_energy_of_free_electrons_eV": null, "polarisation_of_plasmon_and_onset": "none, as they are those of the mean ε", "lowest_plasmon_eV": null, "interband_onset_eV": null, "reflectance_percent": {"450 nm": 53, "550 nm": 54, "633 nm": 55, "650 nm": 55}, "permittivity_at_633_nm": {"ε1": 11, "ε2": 26}, "interband_ε2": {"0.5 eV": 4.1, "0.75 eV": 8.4, "1 eV": 9.7, "1.25 eV": 19, "1.5 eV": 26, "2 eV": 27, "3 eV": 15, "5 eV": 5.8}, "colour_CIELAB": {"L*": 79, "a*": 0, "b*": 2, "C*": 2}, "sunlight_absorbed_by_an_opaque_piece_percent": 47, "daylight_through_a_10_nm_film_percent": 17, "width_of_hyperbolic_range_eV": 0.0, "absorption_of_a_small_sphere_in_water_um2_per_um3": {"400 to 700 nm": 13, "700 to 1350 nm": 2.5}, "mean_interband_ε2_from_800_to_2500_nm": 14}, "structure": {"cell": {"a": 4.868, "c": 19.354}, "sites": [["Ba", "2a", 0, 0, 0], ["Sr", "2b", 0, 0, 0.25], ["In", "4f", "1/3", "2/3", 0.1621], ["Sn", "4f", "1/3", "2/3", 0.6158]], "relaxed_in": "r²SCAN", "starting_structure": "a calculated one from the Open Quantum Materials Database"}, "ground_state": {"method": "r²SCAN", "program": "dft", "energy_above_hull_meV_per_atom": 0, "magnetic_order": "none"}, "notes_on_the_results": {"notes": ["In this method it is a semimetal, whose few free carriers depend on how the Fermi level is smeared. Their plasma energy comes out about 1.4 eV (1.5 across c and 1.0 along c), which is too rough to count as a value, and the plasmon gets none either.", "Up to 8 eV, the mean ε₂ of the transitions between bands has a local peak of 28 at 1.6 eV. It is already over 1 at 0.3 eV, the lowest energy that is looked at, so no onset is given.", "At 633 nm, by axis, ε is 18 + 29i across c and −3.4 + 18i along c.", "The absorption of a small sphere of it in water has no strong, clear peak between 0.5 and 5 eV, but rises to 93 μm² per μm³ by 5 eV. The sphere's plasmon needs ε₁ near −3.5 and a small ε₂.", "From 3.92 eV to 4.57 eV, ε₁ is negative for one polarisation and positive for another, and that is the widest of several such stretches. But to count as hyperbolic it has to be larger in size than ε₂ in both, and no such range is 0.05 eV wide. Within that stretch it comes nearest at 4.32 eV, where ε is −6.3 + 6.7i across c and 1.7 + 7.8i along c."]}, "run_times": {"this_property": ["r²SCAN single point with independent-particle optics (12 atoms, 243 k-points, 201 bands, k·p interpolation between the k-points): 2.8 min on 4 vCPUs (AMD EPYC)."]}}